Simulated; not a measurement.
{"material": "amorphous La₅₄Hf₄₆ oxynitride with 15% N", "nominal_atomic_percent": {"Hf": 17.63, "La": 20.7, "N": 9.25, "O": 52.42}, "how_its_cells_were_made": "The learned potential PET-MAD-S 1.6 cooled 6 melts of about 100 atoms (starting temperature 4400 to 4500 K) at 97 to 99 K/ps, with its pressure corrected to DFT's, to 45% of their starting temperature, and then to 300 K in a few ps. VASP, in r²SCAN+rVV10 without spin, then relaxed each glass's atoms and volume at 0 K. Springs kept the hot anions from pairing. So fast a quench leaves more disorder than a real glass has, and the composition may really crystallise or unmix.", "cell": "Number 1 of 6. One cell's values scatter about the glass's.", "atoms_in_the_cell": {"Hf": 17, "La": 21, "N": 9, "O": 52}, "structure": {"method": "A learned potential's quench, last relaxed in r²SCAN+rVV10 by our DFT code.", "cubic_cell_side_angstrom": 11.37, "positions_angstrom": {"Hf": [[5.84, 4.16, 5.12], [10.2, 8.13, 2.25], [10.75, 2.66, 4.19], [8.33, 0.84, 5.43], [6.52, 8.83, 1.32], [2.48, 1.96, 9.33], [11.05, 10.78, 4.61], [8.02, 4.33, 8.47], [7.87, 9.05, 4.22], [0.01, 5.02, 2.21], [10.88, 2.37, 7.33], [11.29, 10.5, 10.76], [5.65, 1.68, 7.15], [0.29, 5.23, 7.28], [1.45, 4.92, 10.14], [0.74, 10.93, 7.67], [4.04, 10.55, 7.42]], "La": [[1.86, 7.66, 5.15], [2.09, 7.99, 1.31], [4.9, 6.48, 3.22], [8.96, 5.5, 5.14], [4.85, 6.3, 11.02], [5.61, 2.52, 10.55], [5.87, 1.58, 2.87], [9.91, 8.4, 6.87], [7.84, 4.67, 1.53], [7.76, 10.64, 9.24], [4.27, 5.03, 7.84], [3.11, 3.61, 1.54], [6.35, 7.64, 7.77], [9.57, 6.92, 10.31], [4.47, 10.51, 10.81], [4.5, 10.16, 4.04], [2.06, 7.91, 8.77], [8.81, 0.25, 1.64], [2.66, 2.35, 5.09], [10.38, 2.6, 10.65], [1.68, 0.41, 1.91]], "N": [[8.43, 9.25, 2.15], [0.71, 9.6, 6.08], [0.34, 3.66, 5.91], [3.27, 3.9, 9.86], [9.69, 0.89, 3.78], [0.61, 4.2, 0.42], [4.26, 1.13, 8.6], [9.82, 4.15, 3.14], [0.56, 3.56, 8.83]], "O": [[11.13, 0.78, 0.88], [11.19, 6.69, 5.96], [5.61, 10.7, 1.74], [9.19, 10.14, 5.39], [2.33, 6.73, 10.7], [6.43, 3.01, 8.46], [9.81, 6.32, 1.3], [2.16, 6.05, 7.24], [1.84, 10.15, 0.22], [10.84, 8.66, 0.29], [0.57, 6.86, 2.87], [7.28, 0.47, 7.17], [1.65, 1.39, 7.29], [9.41, 11.23, 10.71], [9.36, 2.65, 5.78], [7.1, 4.82, 6.59], [6.55, 6.75, 1.3], [4.47, 3.2, 6.42], [3.78, 9.03, 6.15], [0.59, 0.78, 9.57], [5.52, 9.82, 8.42], [0.19, 6.39, 9.14], [4.43, 0.44, 5.87], [11.17, 9.58, 8.91], [4.41, 8.42, 0.72], [7.02, 11.05, 4.2], [3.15, 8.39, 3.4], [6.37, 0.44, 10.61], [3.14, 1.43, 11.28], [9.53, 5.41, 7.61], [4.69, 5.83, 5.5], [6.68, 2.22, 5.13], [2.49, 10.23, 8.62], [0.12, 9.72, 2.96], [0.92, 0.96, 4.28], [6.54, 5.68, 9.18], [7.67, 7.88, 5.9], [7.54, 2.25, 1.38], [4.24, 7.19, 8.83], [3.26, 5.83, 1.72], [3.56, 1.03, 3.13], [6.97, 5.09, 3.74], [10.48, 0.44, 6.78], [5.39, 4.1, 0.88], [8.47, 8.28, 8.7], [8.73, 4.56, 10.46], [1.18, 3.49, 3.14], [9.27, 2.62, 8.58], [6.74, 9.06, 10.78], [6.05, 8.49, 3.5], [4.5, 3.57, 3.64], [9.41, 7.64, 4.05]]}}, "density": {"method": "The volume that VASP's r²SCAN+rVV10 gave after the learned potential's quench.", "known_error": "It was 4% from the measured density (root mean square) in 45 oxide glasses and dense films.", "g_per_cm3": 7.81}, "thermal_conductivity": {"method": "Calculated by the harmonic theory of Allen and Feldman, in r²SCAN+rVV10 without spin, by our plane-wave PAW DFT code. That relaxed the cell's atoms again at its volume, to 0.003 eV/Å, and found its force constants by perturbation theory, at 500 eV and Γ. They were interpolated to 4×4×4 wavevectors, with the long-ranged forces of the Born charges. A mode's diffusivity sums its couplings to the others by the heat flux, and we gave that sum's delta function a Gaussian's standard deviation of 0.9 meV, which is four spacings of the lower half of the modes. The modes have Bose–Einstein statistics, and the structure is frozen at every temperature. Anharmonicity, the long free paths of sound waves, any electrons' heat and a film's interfaces are left out.", "known_error": "It usually reads low, and it failed its check on films. For about 55 bulk oxide glasses at room temperature, it gave a median 0.8 of the measured value, and 0.65 to 1.1 for eight in ten. About a quarter of those were measured as diffusivities, which we multiplied by our own heat capacities. For 19 oxide and nitride films the median was 0.8 too, but that range was 0.5 to 1.6, and it predicted the changes between one laboratory's films no better than assuming none. In–Zn and In–Ga–Zn oxides read 0.45 to 0.75, and no oxide of Hf or Zr could be checked. Other temperatures are nearly unchecked, and the cold values can be much lower still, as Si₃N₄'s was at 100 K.", "at_300_k_w_per_m_k": 0.78, "along_x_y_and_z_at_300_k_w_per_m_k": [0.773, 0.76, 0.809], "by_temperature_w_per_m_k": {"100 K": 0.435, "150 K": 0.574, "200 K": 0.671, "250 K": 0.736, "300 K": 0.78, "400 K": 0.834, "500 K": 0.862, "600 K": 0.879}}, "dielectric_response": {"method": "Perturbation theory in r²SCAN+rVV10 by our DFT code, on a shifted 2×2×2 mesh, with the ions' part from the harmonic modes at Γ. One soft mode can dominate that part in a cell.", "known_error": "These weren't themselves checked against measurements. In 356 oxide cells both constants were a median 2% above those of a method in VASP, whose static constant erred by about 25% against measured oxides. That one was 1.6 to 1.8 times too high for five of nine films with much La or Zr, and only 0.4 to 0.6 of the four highest measured constants, those of Nb₂O₅, SrTa₂O₆, LaLuO₃ and a bismuth borate.", "electronic_dielectric_constant": 4.8, "static_dielectric_constant": 25.9, "mean_born_charges_e": {"Hf": 4.66, "La": 4.23, "N": -3.16, "O": -2.68}}, "run_times": ["r²SCAN+rVV10 relaxation, perturbation theory with a field and Allen–Feldman sums in our DFT code (99 atoms): 1,061 s on 16 vCPUs (AMD EPYC)."]}